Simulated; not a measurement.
{"title": "Selective deposition: RuO₄ [ruthenium tetroxide] on a layer of the inhibitor Hthd [2,2,6,6-tetramethyl-3,5-heptanedione (enol)] on bare TiN(100)", "layer": {"each_molecule_binds_by": "Hthd → C₁₁H₁₉O₂* + ½ H₂", "molecules_in_the_full_cell": 3, "molecules_per_nm2": 1.7, "note": "The layer is taken as given here, whether or not it would form and last at a process's temperature."}, "notation": "A star marks what is bound to the surface, and an inhibitor's group is written as its formula in square brackets.", "series": [{"series": "Selective deposition: RuO₄ [ruthenium tetroxide] on a layer of Hthd [2,2,6,6-tetramethyl-3,5-heptanedione (enol)] on each surface", "what_changes": "the surface"}, {"series": "Selective deposition: each precursor on a layer of Hthd [2,2,6,6-tetramethyl-3,5-heptanedione (enol)] on bare TiN(100)", "what_changes": "the precursor"}, {"series": "Selective deposition: RuO₄ [ruthenium tetroxide] on a layer of each inhibitor on bare TiN(100)", "what_changes": "the inhibitor"}], "method": {"slab": "The slab was cut from the bulk crystal, with 4 atomic layers. The lowest 2 are held at the bulk's places. Its pattern was then repeated in a wider cell. Learned potentials proposed the layer's packing. For this record DFT relaxed all but the 80 held atoms of the slab's 256 (Ti₈₀C₃₃H₅₇N₈₀O₆), in a periodic cell of 13.36 by 13.36 Å at 90° (1.78 nm²) that is 25 Å high. Those atoms and that height are the full layer's.", "dft": "Plane-wave PAW DFT, with a cutoff of 540 eV (around which the plane waves fade out), a 2×2 mesh of k-points shifted from Γ by 0.5 and 0.5 of a step, Gaussian smearing of 0.2 eV and a dipole correction. Each gas is one molecule in a box, at the same cutoff. Structures were converged on r²SCAN+rVV10's own forces, to 0.05 eV/Å, or at worst 0.1, unless a doubt says otherwise, by our optimiser, in which a learned potential only chooses the next point. Each energy is then a single point with a search for lower electronic states, magnetic ones included. The values in optB88-vdW and rev-vdW-DF2 are such single points on r²SCAN+rVV10's structures, and not those methods' own minima or saddles.", "search": "The structures were proposed by the potential PET-MAD (PET-MAD-S 1.6, learned from r²SCAN without spin), with D3(BJ) added. For binding, the whole precursor was dropped on the layer from up to 40 starts, and the lowest were briefly annealed with the layer. A reaction's own start counts as bound too, unless the potential's way in to it has a hump that would hinder it. A lower start behind such a hump is noted, or listed as a reaction if it binds by over 1.8 eV. Each search's energies count from the lowest, in DFT, of a few forms of the layer alone, among them any lower one that it had itself made. These reactions were searched, unless a note says otherwise: the sort that is fastest on the clean face and up to two others, at the roomiest places that the layer leaves, and the likeliest of a few sorts of attack on the inhibitor. For each, the precursor was lowered into the layer from up to 40 starts, held with its bonds half made, and annealed. The lowest structures were climbed to saddles, or scanned along those bonds. Where the top was low, the precursor was also drawn back out by stages, to look for a higher point on its way in. DFT then converged the best path's top and its products, but didn't follow the path between them. A saddle has a negative curvature in DFT along the reacting bonds, and may have soft unstable motions besides. Where none was reached, the top is a structure that springs held, without the springs' energy, which can lie above or below the true saddle. Where the way in has a top too, the values are for the one whose free energy at 500 K is estimated to be higher, and each rate takes whichever is higher by its own method and temperature. A second learned potential also annealed some of the best structures, and its structure is used where DFT found that clearly lower. A lower pose or path, or another reaction altogether, may exist.", "warnings": "The optimiser's points go through the program's interface for dynamics, which can warn of a trajectory's energy whenever the search jumps to an unrelated structure. A real change of electronic state at a given structure shows against its single point, and is then listed as a doubt.", "states": "All of these are r²SCAN+rVV10's, unless a key names another method. An atom's number is its place in the cell, and a bonded neighbour is any atom within about 1.3 times the sum of the covalent radii, which at a saddle can be a mere contact. Energies count from the surface before the step, with any arriving gas far away. Atoms' moments are Hirshfeld's. The dipole is the whole cell's, and is positive where its positive end is on top. The room above a site is the mean distance to the inhibitors' nearest heavy atom from points 1.5, 3 and 4.5 Å above it, each counted up to 6 Å. Positions are those of the precursor and the atoms that hold it, with the vacuum along +z.", "rates": "Rates are by transition-state theory, from each named method's energies on r²SCAN+rVV10's structures, with a value for each temperature. The spread is the range of the methods' logarithms. rev-vdW-DF2 and optB88-vdW are close kin, so their agreement shows little. Gases are ideal, with their translation, rigid rotation, symmetry number and spin. Vibrations from the clean face are r²SCAN+rVV10's harmonic ones for the same sort of state without the inhibitor, so they leave out any entropy that crowding takes. Estimated vibrations come from a rule of ours, which turns a gas's rigid motions into soft vibrations and is fitted to calculated ones, so their prefactors are only typical ones. On 919 calculated states, most of them outside that fit, it misses the free energy's thermal part by 12% on average (about 13-fold in a rate at 280 °C), and by far more with bulky ligands, so it's shifted to match a like calculated state where there is one. Every site is taken to cover 0.2 nm², to match the calculated one, to ignore its neighbours and to trap each molecule that strikes it while it's empty. Desorption follows from that by detailed balance. “At once” marks a constant over kT/h, about 10¹³ s⁻¹, where this theory fails and no spread is given. A reaction's rate is how fast an unreacted site is converted for good, if that were its only reaction. A product can fall back until its by-product leaves, or until a further step uses it up, which is assumed to take a second. Only the time that a site spends unreacted is counted, so a rate can exceed that step's. A reaction with no barrier, whose product lies below the bound molecule, is taken straight from the gas, with no wait as that molecule, so its rate is an upper limit. The rate includes the wait for a molecule, so it can't exceed the collisions, and methods that all reach that limit may still differ on the barrier. Tunnelling, other conformers and a weakly bound molecule's free gliding are left out, so the spread isn't the whole error. These are single steps on an ideal face, and not rates of growth."}, "known_errors": ["This method's transition states missed our check against measurements: r²SCAN+rVV10 put 18 of 19, mostly of small molecules on silicon and metals, lower against the gas than experiments do, and was off by 0.38 eV on average (76% of their mean size, or 3.7 decades in a rate at 250 °C), and rev-vdW-DF2 by 0.30 eV (59%). A second check judged r²SCAN+rVV10's mean errors by pass marks that we fixed beforehand. Its measurements are mostly of small molecules, and its desorptions mostly of weakly bound ones, near 200 K. The 55 free-energy barriers to desorption from metals were 22% off, mostly too high, which passes, but is no better than guessing one value for all (rev-vdW-DF2 was 30% off, mostly too low, and misses). Without Au and Ag r²SCAN+rVV10's error is 32%, which would miss. The 31 on bare oxides and graphite were 18% off, which passes (rev-vdW-DF2 was 29% off, and misses). The 20 prefactors of desorption were 1.5 decades off, mostly too high, which only just passes, but is no better than guessing one value for all. The 16 free-energy barriers to a first reaction on metals were 26% off, mostly too low, which misses (rev-vdW-DF2 was 26% off, mostly too low, and misses). The 14 free-energy barriers to a layer's decomposition on metals were 51% off, mostly too high, which misses, and is no better than guessing one value for all (rev-vdW-DF2 was 50% off, and misses). The worst was four times too high, in a perfect layer that left its fragments no free site, and 3 more layers gave no value. The 10 chances that a precursor reacts at a collision were 4.2 decades off, too high in 8, which misses, and is no better than guessing one value for all (rev-vdW-DF2 was 4.0 decades off, too high in 8, and misses). About half of those references are our estimates from the dose that saturates a face, whereas the calculation is for its best site. The 12 chances that H₂ or CH₄ reacts at a collision with a metal were 1.6 decades off, too high in 12, which passes (rev-vdW-DF2 was 1.0 decades off, too high in 10, and passes). The 43 full layers' densities were 27% off, which misses. On metals the outcome was right for 42 of 43 molecules that react on heating, and 18 of 27 that leave whole, which misses. Another 5 of its slowest cases hadn't ended. No rate was checked for a precursor of Mo, Ru or Hf, on a native oxide, or for any precursor on a layer.", "The layer is one packing in a small periodic cell, on an ideal slab, and a missing molecule repeats in every cell. A real layer has a range of gaps, and boundaries and dirt, and can spread aside to make room. A co-reactant can also change it, as by hydrolysing a silane's remaining ligands. So these numbers don't say whether a real film grows. No barrier in a layer has been checked against a measurement.", "Forty cases on layers were searched again, from another seed and with twice the effort. In r²SCAN+rVV10, 76 bound states moved by 0.06 eV on average (5% of the binding), and three were lower by 0.2 to 0.9 eV. 126 reactions' tops moved by 0.15 eV (13% of their mean distance from the gas's level): 12 were lower by 0.2 to 1.3 eV, and 14 higher by 0.2 to 1.0. So the fastest rate at 250 °C moved over a hundredfold on 17 of 75 faces. Both searches share their potentials and their rules for sites, and can miss the same path.", "Outside the rates, energies are electronic ones, extrapolated to no smearing, with no zero-point, thermal or entropy terms and no spin–orbit coupling. They hold for this slab and coverage, and the slab's size wasn't varied for this case.", "These are calculated steps on ideal slabs, and no forecast of whether or where a film grows, even where the methods agree. A rule that we built on such steps called 22 of 50 published cases of selective deposition rightly (44%), where always saying “no selectivity” gets 25."], "on_the_full_layer": {"doubts": ["Some of these results are doubtful; see the notes after them."], "the_layer_alone": {"room_above_the_roomiest_site_Å": 2.8, "work_function_eV": 2.55, "dipole_e_Å": -0.03}, "binding": {"doubts": ["Some of these results are doubtful; see the notes after them."], "value": {"quantity": "adsorption energy of the whole precursor, which is negative where it binds", "eV": {"r²SCAN+rVV10": -6.86, "optB88-vdW": -6.11, "rev-vdW-DF2": -5.6}, "agreement": "The slab's 3 methods with dispersion agree on the sign, and span 1.26 eV, or 18% of r²SCAN+rVV10's value."}, "held_by": "bonding of its O to the face's Ti", "shortest_distances_Å": {"its O to the face's Ti": 1.77}, "height_of_its_Ru_above_the_undisturbed_layer's_highest_heavy_atom_Å": -2.6, "bader_charge_of_the_bound_molecule_e": -2.09, "notes": ["optB88-vdW's values are less sure, since the program warned of the bound precursor and the layer alone (density in vacuum).", "rev-vdW-DF2's values are less sure, since the program warned of the bound precursor and the layer alone (density in vacuum)."], "notes_on_the_results": {"doubts": ["The program warned of the electronic state or energy of the bound precursor (density in vacuum)."]}}, "reactions": [{"sort": "scission of its Ru–O bond", "equation": "RuO₄ → RuO₃* + O*", "outcome": "DFT relaxed its product. The learned potential's path was highest only beyond that.", "doubts": ["Some of these results are doubtful; see the notes after them."], "values": [{"quantity": "reaction energy with all the products on the surface, from the layer and the gas apart", "eV": {"r²SCAN+rVV10": -8.89, "optB88-vdW": -7.84, "rev-vdW-DF2": -7.33}, "agreement": "The slab's 3 methods with dispersion agree on the sign, and span 1.56 eV, or 18% of r²SCAN+rVV10's value."}], "notes": ["optB88-vdW's values are less sure, since the program warned of the reaction's top, the products on the surface and the layer alone (density in vacuum).", "rev-vdW-DF2's values are less sure, since the program warned of the reaction's top, the products on the surface and the layer alone (density in vacuum)."], "states": [{"state": "the products on the surface", "energy_eV": -8.89, "lengths_Å": {"Ru257–O259": 2.07, "Ru257–Ti136": 2.58, "O259–Ti139": 1.74}, "height_of_its_Ru_above_the_undisturbed_layer's_highest_heavy_atom_Å": -3.6, "bonded_neighbours_Å": {"Ti136": "O261 1.76, N153 2.11, N154 2.15, N141 2.18, N142 2.20, N116 2.45", "Ti139": "O259 1.74, N144 2.08, N141 2.16, N145 2.17, N142 2.18, N119 2.41", "Ru257": "N142 1.98, O258 2.02, O261 2.03, O260 2.06, O259 2.07", "O259": "Ti139 1.74, Ru257 2.07"}, "bader_charges_e": {"Ti136": 1.99, "Ti139": 2.04, "Ru257": 1.24, "O259": -1.01}, "work_function_eV": 3.13, "dipole_e_Å": -0.63}], "positions_Å": {"the products on the surface": "N116 6.68 6.67 10.23; N119 8.02 4.01 10.24; Ti136 6.64 6.72 12.68; Ti137 9.35 8.07 12.66; Ti139 7.98 3.96 12.65; Ti140 10.77 5.34 12.65; N141 5.98 4.68 12.31; N142 8.69 6.00 12.29; N144 7.36 2.00 12.33; N145 10.02 3.32 12.30; N153 4.66 7.36 12.35; N154 7.32 8.72 12.28; Ru257 8.62 6.21 14.27; O258 9.28 8.11 14.41; O259 8.02 4.23 14.37; O260 10.56 5.52 14.36; O261 6.70 6.82 14.43"}, "notes_on_the_results": {"doubts": ["No top was located before its product, and none is given. A constrained structure beyond that product stands in for one in its rates, which would be about the same without it.", "The program warned of the electronic state or energy of the products on the surface (density in vacuum).", "Bonds that the equation doesn't show have changed in the products on the surface (Ru257–O260 parted), and its energy includes that."]}}, {"sort": "the reaction of a pose as DFT relaxed it", "equation": "RuO₄ → its products* (Ru–O parted)", "outcome": "A pose that the learned potential had reached from the gas, with springs keeping the precursor whole, reacted as DFT relaxed it. No barrier before that pose was searched for.", "doubts": ["Some of these results are doubtful; see the notes after them."], "values": [{"quantity": "reaction energy with all the products on the surface, from the layer and the gas apart", "eV": {"r²SCAN+rVV10": -8.89, "optB88-vdW": -7.84, "rev-vdW-DF2": -7.33}, "agreement": "The slab's 3 methods with dispersion agree on the sign, and span 1.56 eV, or 18% of r²SCAN+rVV10's value."}], "notes": ["optB88-vdW's values are less sure, since the program warned of the products on the surface and the layer alone (density in vacuum).", "rev-vdW-DF2's values are less sure, since the program warned of the products on the surface and the layer alone (density in vacuum)."], "states": [{"state": "the products on the surface", "energy_eV": -8.89, "height_of_its_Ru_above_the_undisturbed_layer's_highest_heavy_atom_Å": -3.6, "bonded_neighbours_Å": {"Ru257": "N142 1.98, O258 2.02, O261 2.02, O260 2.07, O259 2.07"}, "bader_charges_e": {"Ru257": 1.24}, "work_function_eV": 3.13, "dipole_e_Å": -0.63}], "notes_on_the_results": {"doubts": ["The program warned of the electronic state or energy of the products on the surface (density in vacuum)."]}}], "not_searched": ["No further reaction was searched, since in the learned potential the precursor reacts freely with the face itself."], "note_on_the_rates": "The bound precursor hardly leaves at these temperatures, so its metal is taken up however slowly it then reacts.", "rates": {"celsius": [150, 250, 350], "gas_pressure_Pa": 10, "log10_collisions_with_a_site_per_second": [4.3, 4.3, 4.2], "the_whole_molecule": {"vibrations": "estimated", "entropy_of_adsorption_J_per_mol_K_at_250_C_and_1_bar": -187, "desorption": {"log10_prefactor_per_second_at_250_C": 17.8, "arrhenius_activation_energy_eV_at_250_C": {"r²SCAN+rVV10": 6.84, "rev-vdW-DF2": 5.58, "optB88-vdW": 6.09}, "log10_rate_constant_per_second": {"r²SCAN+rVV10": [-63.7, -48.1, -37.5], "rev-vdW-DF2": [-48.6, -35.9, -27.3], "optB88-vdW": [-54.7, -40.8, -31.4], "spread": [15.1, 12.2, 10.2]}}, "log10_share_of_sites_taken_if_it_did_not_react": {"r²SCAN+rVV10": [0.0, 0.0, 0.0], "rev-vdW-DF2": [0.0, 0.0, 0.0], "optB88-vdW": [0.0, 0.0, 0.0], "spread": [0.0, 0.0, 0.0]}}, "reactions": [{"equation": "RuO₄ → RuO₃* + O*", "note": "A constrained structure stands in for its transition state, so its rate is rough.", "vibrations": "from the clean face and estimated", "log10_chance_that_a_colliding_molecule_reacts_before_it_leaves": {"r²SCAN+rVV10": [0.0, 0.0, 0.0], "rev-vdW-DF2": [0.0, 0.0, 0.0], "optB88-vdW": [0.0, 0.0, 0.0], "spread": [0.0, 0.0, 0.0]}, "log10_rate_per_site_per_second_if_it_were_the_only_reaction": {"r²SCAN+rVV10": [4.3, 4.3, 4.2], "rev-vdW-DF2": [4.3, 4.3, 4.2], "optB88-vdW": [4.3, 4.3, 4.2], "spread": [0.0, 0.0, 0.0]}}, {"equation": "RuO₄ → its products* (Ru–O parted)", "note": "No barrier was found on the path to its product, so its rate is an upper limit.", "vibrations": "estimated", "log10_chance_that_a_colliding_molecule_reacts_before_it_leaves": {"r²SCAN+rVV10": [0.0, 0.0, 0.0], "rev-vdW-DF2": [0.0, 0.0, 0.0], "optB88-vdW": [0.0, 0.0, 0.0], "spread": [0.0, 0.0, 0.0]}, "log10_rate_per_site_per_second_if_it_were_the_only_reaction": {"r²SCAN+rVV10": [4.3, 4.3, 4.2], "rev-vdW-DF2": [4.3, 4.3, 4.2], "optB88-vdW": [4.3, 4.3, 4.2], "spread": [0.0, 0.0, 0.0]}}]}, "notes_on_the_results": {"doubts": ["The program warned of the electronic state or energy of the layer alone (density in vacuum)."]}}, "on_the_layer_with_one_molecule_missing": {"doubts": ["Some of these results are doubtful; see the notes after them."], "the_layer_alone": {"room_above_the_roomiest_site_Å": 4.4, "work_function_eV": 2.61, "dipole_e_Å": -0.07}, "binding": {"notes_on_the_results": {"doubts": ["No sound bound state of the whole precursor was found, but a pose reacted as DFT relaxed it."]}}, "reactions": [{"sort": "scission of its Ru–O bond", "equation": "RuO₄ → RuO₃* + O*"}, {"sort": "the reaction of a pose as DFT relaxed it", "equation": "RuO₄ → its products* (Ru–O parted)", "outcome": "A pose that the learned potential had reached from the gas, with springs keeping the precursor whole, reacted as DFT relaxed it. No barrier before that pose was searched for.", "doubts": ["Some of these results are doubtful; see the notes after them."], "values": [{"quantity": "reaction energy with all the products on the surface, from the layer and the gas apart", "eV": {"r²SCAN+rVV10": -9.04, "optB88-vdW": -8.04, "rev-vdW-DF2": -7.55}, "agreement": "The slab's 3 methods with dispersion agree on the sign, and span 1.49 eV, or 16% of r²SCAN+rVV10's value."}], "notes": ["optB88-vdW's values are less sure, since the program warned of the products on the surface and the layer alone (density in vacuum).", "rev-vdW-DF2's values are less sure, since the program warned of the products on the surface and the layer alone (density in vacuum)."], "states": [{"state": "the products on the surface", "energy_eV": -9.04, "height_of_its_Ru_above_the_undisturbed_layer's_highest_heavy_atom_Å": -3.6, "bonded_neighbours_Å": {"Ru225": "N141 1.98, O227 2.04, O228 2.05, O226 2.05, O229 2.06"}, "bader_charges_e": {"Ru225": 1.25}, "work_function_eV": 3.25, "dipole_e_Å": -0.73}], "notes_on_the_results": {"doubts": ["The program warned of the electronic state or energy of the products on the surface (density in vacuum)."]}}], "not_searched": ["No further reaction was searched, since in the learned potential the precursor reacts freely with the face itself."], "rates": {"celsius": [150, 250, 350], "gas_pressure_Pa": 10, "log10_collisions_with_a_site_per_second": [4.3, 4.3, 4.2], "reactions": [{"equation": "RuO₄ → RuO₃* + O*"}, {"equation": "RuO₄ → its products* (Ru–O parted)", "note": "No barrier was found on the path to its product, so its rate is an upper limit.", "vibrations": "estimated", "log10_rate_per_site_per_second_if_it_were_the_only_reaction": {"r²SCAN+rVV10": [4.3, 4.3, 4.2], "rev-vdW-DF2": [4.3, 4.3, 4.2], "optB88-vdW": [4.3, 4.3, 4.2], "spread": [0.0, 0.0, 0.0]}}]}, "notes_on_the_results": {"doubts": ["The program warned of the electronic state or energy of the layer alone (density in vacuum)."]}}, "run_times": ["annealing of the layer with the learned potential PET-MAD and D3(BJ), 2 runs (224 to 256 atoms): 528 to 1,101 s each on 16 vCPUs (Intel Xeon).", "search for the precursor's poses on the layer with the learned potential PET-MAD and D3(BJ), 2 runs (229 to 261 atoms): 778 to 3,523 s each on 16 vCPUs (AMD EPYC, Intel Xeon).", "search for the precursor's reaction in the layer with the learned potential PET-MAD and D3(BJ), 2 runs (229 to 261 atoms): 2,747 to 5,800 s each on 16 vCPUs (AMD EPYC, Intel Xeon).", "r²SCAN+rVV10 relaxation of a molecule in the DFT code, with the learned potential PET-MAD choosing the steps (5 atoms): 27 s on 8 vCPUs (AMD EPYC).", "r²SCAN+rVV10 single point of a molecule in the DFT code, with a search for lower electronic states (5 atoms): 35 s on 8 vCPUs (AMD EPYC).", "r²SCAN+rVV10 relaxation, with the learned potential PET-MAD choosing the steps, 11 runs (224 to 261 atoms): 281 to 5,170 s each on 16 vCPUs (AMD EPYC, Intel Xeon).", "anneals by molecular dynamics, and relaxations with a learned potential, and not DFT, 3 runs (229 to 261 atoms): 161 to 186 s each on one shared H100.", "r²SCAN+rVV10 single point, with a search for lower electronic states, 9 runs (224 to 261 atoms): 1,038 to 6,516 s each on 16 vCPUs (AMD EPYC, Intel Xeon).", "r²SCAN+rVV10 held relaxation, with the learned potential PET-MAD choosing the steps (261 atoms): 818 s on 16 vCPUs (Intel Xeon).", "rev-vdW-DF2 single point, with a search for lower electronic states, 8 runs (224 to 261 atoms): 400 to 3,073 s each on 16 vCPUs (AMD EPYC, Intel Xeon).", "optB88-vdW single point, with a search for lower electronic states, 8 runs (224 to 261 atoms): 667 to 1,674 s each on 16 vCPUs (AMD EPYC, Intel Xeon).", "rev-vdW-DF2 single point of a molecule in the DFT code, with a search for lower electronic states (5 atoms): 14 s on 8 vCPUs (AMD EPYC).", "optB88-vdW single point of a molecule in the DFT code, with a search for lower electronic states (5 atoms): 13 s on 8 vCPUs (AMD EPYC).", "r²SCAN+rVV10 search for a saddle in the DFT code, with the learned potential PET-MAD choosing the steps (229 atoms): 5,782 s on 16 vCPUs (Intel Xeon).", "r²SCAN+rVV10 search for a saddle in the DFT code, with the learned potential PET-MAD choosing the steps (229 atoms): 2,913 s on 32 vCPUs (AMD EPYC).", "r²SCAN+rVV10 single point, with a search for lower electronic states (229 atoms): 482 s on 32 vCPUs (AMD EPYC).", "rev-vdW-DF2 single point, with a search for lower electronic states (229 atoms): 235 s on 32 vCPUs (AMD EPYC).", "optB88-vdW single point, with a search for lower electronic states (229 atoms): 257 s on 32 vCPUs (AMD EPYC)."]}